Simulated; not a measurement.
{"formula": "Cs4KPu3Cl12", "space_group": "Im-3m", "property": "band gap", "method": {"name": "HSE06, without phonons or spin–orbit coupling", "program": "dft"}, "notes": ["HSE06 exaggerates a metal's splitting of the spins, and can make a half-metal of one that really has no such gap, or no moments.", "The calculation keeps the crystal's symmetry, so it could miss a gap that needs orbitals or charges to order, or atoms to pair.", "The remaining notes are on the crystal's structure and ground state.", "A partly filled 5f shell has several states in r²SCAN, and a calculation can end in one that is up to 0.1 eV per atom above the lowest, with another gap and another ranking of the magnetic orders. In our tests, r²SCAN's volumes for metals with moments on plutonium ran from 6% too small to 10% too large. In our tests, r²SCAN put plutonium's dihalides, Pu₂Cl₅ and Pu₂Br₅ 50 to 150 meV per atom below mixtures of the metal and the trihalide. That is doubtful, since a study of the phase diagram of Pu and PuCl₃ found no lower chloride (Los Alamos report LADC-5728).", "The ground state's moments on plutonium are the spins alone, without the orbital moments that spin–orbit coupling brings. The real moments on plutonium, and their order, may be quite different, and in many such metals they vanish.", "DFT can miss strong correlation in the 5f bands of plutonium, so the real states at the Fermi level may be quite different.", "Without a U, r²SCAN+rVV10 can turn an insulating oxide or halide with moments into a metal.", "r²SCAN+rVV10 can give a metal moments that are too large, or that the real one lacks, and can choose the wrong order."], "caution": "Some of these results are doubtful; see the notes after them.", "values": {"band_gap_eV": 0.0, "gap_of_one_spin_eV": 6.41}, "structure": {"cell": {"a": 11.196}, "sites": [["Cs", "8c", 0.25, 0.25, 0.25], ["K", "2a", 0, 0, 0], ["Pu", "6b", 0, 0.5, 0.5], ["Cl", "12d", 0.25, 0, 0.5], ["Cl", "12e", 0.2581, 0, 0]], "relaxed_in": "r²SCAN+rVV10", "starting_structure": "a calculated one from the Alexandria database"}, "ground_state": {"method": "r²SCAN+rVV10", "program": "dft", "energy_above_hull_meV_per_atom": 20, "band_gap_eV": 0.0, "band_gap_with_spin_orbit_eV": 0.0, "magnetic_order": "ferromagnetic"}, "notes_on_the_results": {"notes": ["It is a half-metal in HSE06: the minority spin has a gap of 6.41 eV, with the Fermi level about 5.2 eV above the gap's lower edge.", "In r²SCAN+rVV10 it is a half-metal too.", "The remaining notes are on the crystal's structure and ground state.", "A distortion to a lower symmetry strains the crystal by up to 1.5%, which is averaged out in the structure that is given."], "on_the_method": {"known_error": "In our tests HSE06 and r²SCAN disagreed on which magnets are half-metals, as on Co₂MnSi and Co₂FeSi, and we have no test of one spin's gap against measurement."}}, "run_times": {"this_property": ["HSE06 single point with band energies, 2 runs (20 atoms, 3×3×3 k-mesh, bands at 6 k-points, spin-polarised): 8.9 min to 2.6 h each on 32 vCPUs.", "PBEsol+U single point, 4 runs (20 atoms, 4 k-points, spin-polarised): 17 s to 5.0 min each on 4 vCPUs, summing to 8.4 min.", "PBEsol+U search for the lowest filling of the orbitals (20 atoms, 4 k-points, spin-polarised, light settings): 10 min on 4 vCPUs (Intel Xeon).", "HSE06 single point with band energies, with its SCF unconverged (20 atoms, 3×3×3 k-mesh, bands at 6 k-points, spin-polarised): 4.5 h on 32 vCPUs (Intel Xeon).", "Together these used 235 vCPU-hours."]}}